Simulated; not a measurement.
{"formula": "Sc4Cu2AgGa", "space_group": "R-3m", "property": "relaxed structure and formation energy", "method": {"name": "r²SCAN", "program": "dft", "known_error": "On alloys and other crystals with few anions or none in our tests, it missed measured formation enthalpies by 0.05 eV per atom and volumes by 1.5% on average. Its competing phases and elements may have used any of our builds. Put on one zero, their energies agreed within 0.13 meV per atom in nine of ten, but about one magnetic run in fifty ended in another state."}, "notes": ["A learned potential took the relaxation's first steps, and DFT finished it. No distortion of lower symmetry was looked for, except any that an order of spins or orbitals brings, so the crystal may be unstable against one.", "The hull is built from a list of measured and predicted phases of these elements, in the same method. Most of those were relaxed by a learned potential and then loosely by DFT, which in a few left the potential's cell as it was.", "In our tests the cohesive energies of 22 transition metals missed by 0.4 eV per atom on average, and a compound carries its elements' errors in proportion.", "The states at the Fermi level are averaged over about 0.1 eV.", "A label such as Sc1 counts that element's sites, in the structure's order.", "The formation energy is relative to hcp Sc (ferromagnetic in r²SCAN, unlike the real metal; the moments lower that metal by about 40 meV per Sc atom), fcc Cu, fcc Ag and α-Ga.", "Our list of phases has no other structure of this formula, so none was compared."], "values": {"formation_energy_eV_per_atom": -0.366, "energy_above_hull_meV_per_atom": 24, "cohesive_energy_eV_per_atom": 4.07, "band_gap_eV": 0.0, "states_at_fermi_level_per_eV_per_atom": 0.67, "unenhanced_sommerfeld_coefficient_mJ_per_K2_per_mol_of_atoms": 1.59, "density_g_per_cm3": 5.53, "volume_Å3_per_atom": 18.19, "magnetic_order": "none", "dimensions_of_bonding": 3, "is_polar": false, "nearest_neighbours_Å": {"Sc–Cu": 2.84, "Sc–Ga": 2.85, "Sc–Ag": 2.88}, "neighbours": {"Sc1": "4 Cu (1 at 2.84 and 3 at 2.88 Å), 3 Ga at 2.86 Å, 1 Ag at 2.91 Å and 6 Sc (3 at 3.28 and 3 at 3.31 Å)", "Sc2": "1 Ga at 2.85 Å, 4 Cu (3 at 2.86 and 1 at 2.91 Å), 3 Ag at 2.88 Å and 6 Sc (3 at 3.31 and 3 at 3.35 Å)", "Cu": "8 Sc at 2.84 to 2.91 Å, 3 Ga at 3.31 Å and 3 Ag at 3.31 Å", "Ag": "8 Sc (6 at 2.88 and 2 at 2.91 Å) and 6 Cu at 3.31 Å", "Ga": "8 Sc (2 at 2.85 and 6 at 2.86 Å) and 6 Cu at 3.31 Å"}, "lowest_mixture_of_other_formulas": [{"formula": "ScCu", "space_group": "Pm-3m", "share_of_atoms": 0.5, "formation_energy_eV_per_atom": -0.27, "structure_is_from": "the Materials Project"}, {"formula": "Sc3Ga2", "space_group": "I4/mcm", "share_of_atoms": 0.312, "formation_energy_eV_per_atom": -0.643, "structure_is_from": "the Materials Project"}, {"formula": "ScAg2", "space_group": "I4/mmm", "share_of_atoms": 0.188, "formation_energy_eV_per_atom": -0.292, "structure_is_from": "the Materials Project"}], "energy_above_that_mixture_meV_per_atom": 24}, "structure": {"cell": {"a": 4.68, "c": 23.006}, "sites": [["Sc", "6c", 0, 0, 0.1263], ["Sc", "6c", 0, 0, 0.3762], ["Cu", "6c", 0, 0, 0.2499], ["Ag", "3a", 0, 0, 0], ["Ga", "3b", 0, 0, 0.5]], "relaxed_in": "r²SCAN", "before_relaxation": {"source": "a calculated one from the Alexandria database", "space_group": "R-3m", "cell": {"a": 4.711, "c": 23.192}, "sites": [["Sc", "6c", 0, 0, 0.1265], ["Sc", "6c", 0, 0, 0.3765], ["Cu", "6c", 0, 0, 0.2497], ["Ag", "3a", 0, 0, 0], ["Ga", "3b", 0, 0, 0.5]]}}, "notes_on_the_results": {"notes": ["No lower state came from starting with parallel or opposed spins."]}, "run_times": {"relaxation_and_ground_state": ["The learned potential PET-MAD, first guess at the structure, which DFT may not use (8 atoms): 15 s on 4 vCPUs (AMD EPYC).", "r²SCAN single point, 11 runs: from 8 s (8 atoms, 256 k-points, light settings) to 30 s (16 atoms, 128 k-points, spin-polarised, light settings) on 4 vCPUs (AMD EPYC), summing to 3.0 min.", "r²SCAN relaxation (8 atoms, 256 k-points, 5 steps): 20 s on 4 vCPUs (AMD EPYC).", "r²SCAN single point with band energies (8 atoms, 338 k-points, bands at 154 k-points): 19 s on 4 vCPUs (AMD EPYC).", "Together these used 16 vCPU-minutes."]}}